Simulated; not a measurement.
{"formula": "Li5Cu(PO4)2", "space_group": "Pm", "property": "orbital make-up of the electronic states", "method": {"name": "r²SCAN, with Löwdin's projections of the states", "program": "our DFT code", "known_error": "In our tests on 61 crystals, our DFT code and VASP agreed within 0.05 eV on a centre and 1 point on a share nine times in ten, but another choice of orbitals often changes a share by 10 to 60% of itself, and typically moves a centre by 0.1 eV, or by 0.3 for an early metal's d and 0.7 for a metal's p."}, "notes": ["Our DFT code projects the states on free atoms' orbitals, made orthogonal by Löwdin's method, and our own script averages over energy, so counts and shares are approximate.", "A shell's centre is the mean energy of the middle 80% of its filled states, over all its element's atoms, and its marks are the means around their 10% and 90% points. Its count includes its share of the bonds, so a formally empty shell has one too.", "What a shell has below the lowest energy that is counted, as in the 2s bands of N, O and F, is left out, so its count can be short.", "Energies are from the valence-band top, and states are counted down to −12 eV. A shell may have gaps between its marks, so its centre is a mean and needn't be a level. Weight in a distant band can pull a mark far out, and the centre too.", "The shares of the highest filled and the lowest empty state are means over any states that are degenerate with them. Those within 0.3 eV can differ, since a flatter band nearby can outweigh that state.", "The remaining notes are on the crystal's structure and ground state.", "r²SCAN binds monovalent Cu in oxides too weakly against divalent Cu and the metal, by about 0.1 eV for each Cu atom in our test against measurement. So it makes Cu₂O unstable against CuO and Cu, though the real one is stable.", "r²SCAN puts Cu's and Ag's filled d levels too high, so such a compound's gap is typically 0.8 to 1.5 eV too narrow, and can close."], "caution": "Some of these results are doubtful; see the notes after them.", "values": {"filled_shells": {"Cu 3d": {"electrons_per_atom": 9.9, "centre_eV": -0.58, "lower_mark_eV": -2.0, "upper_mark_eV": -0.2}, "P 3p": {"electrons_per_atom": 1.1, "centre_eV": -7.96, "lower_mark_eV": -8.4, "upper_mark_eV": -6.3}, "O 2p": {"electrons_per_atom": 5.2, "centre_eV": -5.66, "lower_mark_eV": -8.7, "upper_mark_eV": -3.7}}, "shares_within_0.3_eV_of_the_valence_band_top_percent": {"Cu 3d": 85, "O 2p": 11, "the rest": 4}, "shares_within_0.3_eV_of_the_conduction_band_bottom_percent": {"O 2p": 4, "Cu 3d": 2, "the rest": 93}, "shares_of_the_highest_filled_state_percent": {"Cu 3d": 82, "O 2p": 15, "P 3p": 1, "the rest": 3}, "shares_of_the_lowest_empty_state_percent": {"Cu 3d": 3, "O 2p": 2, "the rest": 95}}, "structure": {"cell": {"a": 4.913, "b": 6.146, "c": 5.217, "beta": 90.25}, "sites": [["Li", "1a", 0, 0, 0], ["Li", "2c", -0.0008, 0.2538, 0.4857], ["Li", "2c", 0.4965, 0.2503, 0.8344], ["Cu", "1b", 0.4977, 0.5, 0.3507], ["P", "1a", 0.4921, 0, 0.3327], ["P", "1b", 0.9918, 0.5, 0.9783], ["O", "1a", 0.1784, 0, 0.3397], ["O", "1a", 0.594, 0, 0.0538], ["O", "1b", 0.0785, 0.5, 0.2643], ["O", "1b", 0.6784, 0.5, 0.9617], ["O", "2c", 0.1012, 0.2925, 0.8457], ["O", "2c", 0.6034, 0.2016, 0.4781]], "relaxed_in": "r²SCAN", "starting_structure": "a calculated one from the Materials Project"}, "ground_state": {"method": "r²SCAN", "program": "our DFT code", "energy_above_hull_meV_per_atom": 29, "magnetic_order": "none"}, "notes_on_the_results": {"notes": ["The rest of the states lies in shells that aren't named, such as most elements' outer s, or in no orbital, as between the atoms. At the conduction-band bottom it is so large that the named shells are a poor description. Most metals' empty p shells aren't projected on, so their neighbours' counts and shares take in part of that weight."]}, "run_times": {"this_property": ["Our DFT code, r²SCAN single point with density of states (16 atoms, 100 k-points, 1,089-point k-mesh for the density of states): 62 s on 16 vCPUs (Intel Xeon)."]}}